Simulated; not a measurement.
{"formula": "YMg2P2", "space_group": "P-3m1", "property": "Bader charges", "method": {"name": "r²SCAN, with Bader's analysis of the density", "program": "our DFT code", "known_error": "In our tests on over 100 crystals, our DFT code's and VASP's mean charges of an element differed by 0.01 e in the median, and by about 0.3 e at most, in perchlorates, where our DFT code's match a calculation with all the electrons."}, "notes": ["A Bader charge is not an oxidation state: in a salt it's usually smaller, and in an alloy it also counts how the atoms share the space.", "Our own script averages the atoms' charges, and gives any maximum of the density on a bond between two like atoms of a non-metal or metalloid to those atoms.", "Electrons between the atoms, as in an electride, count as an atom's unless the density has a maximum there."], "values": {"mean_charges_e": {"Y": 1.71, "Mg": 1.61, "P": -2.46}, "mean_basin_volumes_Å3": {"Y": 16.4, "Mg": 6.2, "P": 36.8}}, "structure": {"cell": {"a": 4.178, "c": 6.769}, "sites": [["Y", "1a", 0, 0, 0], ["Mg", "2d", "1/3", "2/3", 0.3611], ["P", "2d", "1/3", "2/3", 0.752]], "relaxed_in": "r²SCAN", "starting_structure": "a calculated one from the Alexandria database"}, "ground_state": {"method": "r²SCAN", "program": "our DFT code", "energy_above_hull_meV_per_atom": 77, "magnetic_order": "none"}, "run_times": {"this_property": ["Our DFT code, r²SCAN single point with Bader charges (5 atoms, 1,125 k-points): 9 s on 4 vCPUs (AMD EPYC)."]}}